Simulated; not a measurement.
{"formula": "Ni5B3", "space_group": "I4/mcm", "property": "electric field gradients and quadrupole couplings", "method": {"name": "r²SCAN", "program": "our DFT code", "known_error": "In our tests on 74 crystals, 83 quadrupole couplings of various elements lay typically 10% from the measured ones, and within 25% four times in five, though small ones can be far off."}, "notes": ["The gradients are for atoms at rest. Vzz is the tensor's principal value of largest size. A coupling is the size of eQVzz/h, for the isotope's tabulated quadrupole moment Q (Stone, IAEA, INDC(NDS)-0833, 2021). A site's number counts its element's sites in the structure's order."], "caution": "Some of these results are doubtful; see the notes after them.", "values": {"sites": {"Ni1": {"Vzz_1e21_V_per_m2": 2.04, "asymmetry": 0.0, "isotope": "61Ni", "quadrupole_coupling_size_MHz": 7.97, "highest_NQR_line_MHz": 3.99}, "Ni2": {"Vzz_1e21_V_per_m2": 1.28, "asymmetry": 0.23, "isotope": "61Ni", "quadrupole_coupling_size_MHz": 5.03, "highest_NQR_line_MHz": 2.54}, "B1": {"Vzz_1e21_V_per_m2": 0.5, "asymmetry": 0.0, "Vzz_axis": "along c", "isotope": "11B", "quadrupole_coupling_size_MHz": 0.493, "highest_NQR_line_MHz": 0.247}, "B2": {"Vzz_1e21_V_per_m2": -0.07, "asymmetry": 0.82, "Vzz_axis": "at right angles to c", "isotope": "11B", "quadrupole_coupling_size_MHz": 0.064, "highest_NQR_line_MHz": 0.035}}}, "structure": {"cell": {"a": 5.155, "c": 10.156}, "sites": [["Ni", "4c", 0, 0, 0], ["Ni", "16l", 0.1726, 0.6726, 0.147], ["B", "4a", 0, 0, 0.25], ["B", "8h", 0.3775, 0.8775, 0]], "relaxed_in": "r²SCAN", "starting_structure": "a calculated one, made by putting other elements into a structure from the Materials Project or the Crystallography Open Database and relaxing it with the learned potential PET-OMat"}, "ground_state": {"method": "r²SCAN", "program": "our DFT code", "energy_above_hull_meV_per_atom": 38, "magnetic_order": "none"}, "notes_on_the_results": {"notes": ["By Löwdin's projections, B1's p orbital along the axis of Vzz holds 0.91 electrons, and the two across it 0.97 each on average; B2's p orbital along the axis of Vzz holds 0.94 electrons, and the two across it 0.94 each on average. These counts move charge from anions to cations, so they compare only between sites with like neighbours, and to about 0.03 electron. In our tests an imbalance of under 0.2 electron followed the gradient poorly.", "The gradient at Ni1 and Ni2 is less sure than the known error says. In our repeats of gradients over 0.3 × 10²¹ V/m² that passed our other checks, our DFT code's and VASP's sizes differed by over a quarter at 17 of 48 sites of Ni and 12 of 44 of Ir, against 4% of all others.", "At Ni1 and Ni2, a coarser mesh of k-points may change the gradient by up to a quarter, or by 0.04 × 10²¹ V/m² where it is small.", "Where the asymmetry is near 1, Vzz's sign and axis say little."]}, "run_times": {"this_property": ["Our DFT code, r²SCAN single point with electric field gradients (16 atoms, 1,600 k-points): 12 s on 16 vCPUs (AMD EPYC).", "Our DFT code, r²SCAN single point with electric field gradients (16 atoms, 800 k-points): 27 s on 4 vCPUs (AMD EPYC).", "Our DFT code, r²SCAN single point (16 atoms, 800 k-points): 37 s on 4 vCPUs (AMD EPYC).", "Together these used 7.5 vCPU-minutes."]}}